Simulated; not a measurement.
{"formula": "Ce3NiS6", "space_group": "Cmc2_1", "property": "band gap", "method": {"name": "HSE06, without phonons or spin–orbit coupling", "program": "dft", "known_error": "In our tests HSE06 gave no result for about one crystal in 500."}, "notes": ["The remaining notes are on the crystal's structure and ground state.", "r²SCAN leaves the 4f electron of trivalent Ce at the Fermi level, which can make an insulator a metal. A partly filled 4f shell has several states in r²SCAN, and a calculation can end in one that is up to 0.1 eV per atom above the lowest.", "Without a U, r²SCAN can turn an insulating sulfide or selenide with moments into a metal, as r²SCAN did GaV₄S₈ in our tests, though most such metals had no gap in HSE06 either.", "r²SCAN can give a metal moments that are too large, or that the real one lacks, and can choose the wrong order."], "caution": "The crystal's structure or ground state is in some doubt; see the notes after the results.", "values": {"band_gap_eV": null}, "structure": {"cell": {"a": 10.904, "b": 13.412, "c": 6.604}, "sites": [["Ce", "4a", 0, 0.1077, 0], ["Ce", "8b", 0.1824, 0.3957, 0.078], ["Ni", "4a", 0, 0.3068, 0.6179], ["S", "4a", 0, 0.2795, 0.2743], ["S", "4a", 0, 0.4601, 0.774], ["S", "8b", 0.1604, 0.0244, 0.2897], ["S", "8b", 0.1606, 0.2374, 0.7899]], "relaxed_in": "r²SCAN", "starting_structure": "a calculated one from the Alexandria database"}, "ground_state": {"method": "r²SCAN", "program": "dft", "energy_above_hull_meV_per_atom": 54, "band_gap_eV": 0.0, "magnetic_order": "antiferromagnetic", "kind_of_order_is_decided_in_this_method": false}, "notes_on_the_results": {"notes": ["HSE06 gave no result. The electrons did not reach self-consistency.", "The remaining notes are on the crystal's structure and ground state.", "The magnetic order is undecided, since the lowest states are too close to rank with confidence."]}, "run_times": {"this_property": ["HSE06 single point with band energies, with its SCF unconverged, 4 runs (40 atoms, 8 k-points, bands at 9 k-points, spin-polarised): 9.1 to 47 min each on 32 vCPUs (Intel Xeon), summing to 92 min.", "PBEsol+U single point, with its SCF unconverged, 2 runs (40 atoms, 4 k-points, spin-polarised): 12 to 15 min each on 16 vCPUs (Intel Xeon).", "PBEsol+U single point (40 atoms, 4 k-points, spin-polarised): 12 min on 16 vCPUs (Intel Xeon).", "PBEsol+U single point (40 atoms, 4 k-points, spin-polarised): 6.1 min on 4 vCPUs (Intel Xeon).", "PBEsol+U search for the lowest filling of the orbitals (40 atoms, 4 k-points, spin-polarised, light settings): 16 min on 16 vCPUs (Intel Xeon).", "Together these used 64 vCPU-hours."]}}